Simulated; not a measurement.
{"formula": "GdFe3", "space_group": "R-3m", "property": "orbital make-up of the electronic states", "method": {"name": "r²SCAN, with Löwdin's projections of the states", "program": "our DFT code", "known_error": "In our tests on 61 crystals, our DFT code and VASP agreed within 0.05 eV on a centre and 1 point on a share nine times in ten, but another choice of orbitals often changes a share by 10 to 60% of itself, and typically moves a centre by 0.1 eV, or by 0.3 for an early metal's d and 0.7 for a metal's p."}, "notes": ["Our DFT code projects the states on free atoms' orbitals, made orthogonal by Löwdin's method, and our own script averages over energy, so counts and shares are approximate.", "A shell's centre is the mean energy of the middle 80% of its filled states, over all its element's atoms, and its marks are the means around their 10% and 90% points. Its count includes its share of the bonds, so a formally empty shell has one too.", "r²SCAN puts Gd's filled 4f states about 3 eV too high, and its empty ones too low.", "Energies are from the Fermi level, and states are counted down to −12 eV, or −17 for Gd 5d. A shell may have gaps between its marks, so its centre is a mean and needn't be a level. Weight in a distant band can pull a mark far out, and the centre too.", "Densities of states are of both spins, and are converged to about 5%, except beside narrow peaks and in dips. Those at the Fermi level are averaged over about 0.1 eV, so beside a steep edge they take in its tail.", "The rest of the states lies in shells that aren't named, such as most elements' outer s, or in no orbital, as between the atoms. Most metals' empty p shells aren't projected on, so their neighbours' counts and shares take in part of that weight.", "The d shell of Gd is wide enough to take in part of the neighbours' states, so its weight in the filled states and at the Fermi level can be too high.", "These states are calculated without spin–orbit coupling, which would split Gd 4f.", "The remaining notes are on the crystal's structure and ground state.", "r²SCAN can give a metal moments that are too large, or that the real one lacks, and can choose the wrong order."], "caution": "The crystal's structure or ground state is in some doubt; see the notes after the results.", "values": {"filled_shells": {"Gd 5d": {"electrons_per_atom": 2.5, "centre_eV": -2.0, "lower_mark_eV": -4.3, "upper_mark_eV": -0.5}, "Gd 4f": {"electrons_per_atom": 7.0, "centre_eV": -4.64, "lower_mark_eV": -4.8, "upper_mark_eV": -4.5}, "Fe 3d": {"electrons_per_atom": 6.7, "centre_eV": -2.33, "lower_mark_eV": -4.0, "upper_mark_eV": -0.7}}, "states_at_the_fermi_level_per_eV_per_atom": 0.69, "mean_states_per_eV_per_atom_in_ranges_from_the_fermi_level": {"−1.5 to 0 eV": 1.31, "−0.3 to 0 eV": 0.91, "0 to 0.3 eV": 0.54, "0 to 1.5 eV": 0.71}, "shares_at_the_fermi_level_percent": {"Fe 3d": 63, "Gd 5d": 11, "the rest": 25}, "states_at_the_fermi_level_per_eV_per_atom_of_its_element": {"Gd 5d": 0.32, "Gd 4f": 0.01, "Fe 3d": 0.58}}, "structure": {"cell": {"a": 5.21, "c": 24.441}, "sites": [["Gd", "3a", 0, 0, 0], ["Gd", "6c", 0, 0, 0.1421], ["Fe", "3b", 0, 0, 0.5], ["Fe", "6c", 0, 0, 0.3323], ["Fe", "18h", 0.1684, 0.8316, 0.2533]], "relaxed_in": "r²SCAN", "starting_structure": "a measured one from the Crystallography Open Database"}, "ground_state": {"method": "r²SCAN", "program": "our DFT code", "energy_above_hull_meV_per_atom": 0, "magnetic_order": "ferrimagnetic"}, "notes_on_the_results": {"notes": ["Within 1.5 eV of the Fermi level the density of states, per eV and atom and averaged over about 0.1 eV, is highest (1.74) at −0.75 eV. Within 1.5 eV of the Fermi level it is lowest (0.47) at +0.45 eV.", "The remaining notes are on the crystal's structure and ground state.", "Learned potentials relaxed some other structures of this formula and put them higher, and DFT didn't calculate them, so one may still be lower."]}, "run_times": {"this_property": ["Our DFT code, r²SCAN single point with density of states (12 atoms, 8×8×8 k-mesh, 15×15×15 k-mesh for the density of states, spin-polarised): 1.7 min on 16 vCPUs (AMD EPYC)."]}}